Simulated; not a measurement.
{"formula": "C5H15NO6P2", "space_group": "P-1", "property": "refractive index and optical absorption", "method": {"name": "r²SCAN+rVV10 by independent particles, moved to HSE06's gap, without excitons, local fields, phonons or spin–orbit coupling", "program": "dft", "known_error": "In our tests on three crystals of molecules or rare-gas atoms the refractive index was 6 to 9% too high, partly because their relaxed cells are denser than the measured ones."}, "notes": ["The onsets rest on HSE06's gap, which is too narrow in such crystals, and leave out excitons, which lower a real edge and so take back much of that error, or reverse it. In our two tests, that gap lay 0.3 and 0.4 eV above the measured edge of absorption.", "The remaining notes are on the crystal's structure and ground state.", "In a crystal of molecules, the gap in r²SCAN+rVV10 was typically 35 to 45% narrower than by G₀W₀ in our tests."], "values": {"refractive_index_at_long_wavelengths": 1.58, "electronic_permittivity": 2.49, "refractive_index_at_589_nm": 1.59, "refractive_index_at_589_nm_by_polarisation": {"at 32° from b": 1.58, "at 31° from c": 1.59, "at 59° from c": 1.6}, "birefringence_at_long_wavelengths": 0.021, "birefringence_at_589_nm": 0.021, "abbe_number": 77, "onset_of_direct_absorption_at_1_per_μm_eV": 8.31, "onset_above_band_gap_eV": 0.34, "onset_of_direct_absorption_at_10_per_μm_eV": 8.69, "direct_absorption_at_589_nm_per_μm": 0, "efficiency_of_an_ideal_solar_cell_0.5_μm_thick_by_direct_absorption_percent": 0.0}, "structure": {"cell": {"a": 7.379, "b": 7.557, "c": 10.25, "alpha": 83.06, "beta": 76.82, "gamma": 61}, "sites": [["C", "2i", 0.0869, 0.4959, 0.2866], ["C", "2i", 0.277, 0.2956, 0.0717], ["C", "2i", 0.2794, 0.0592, 0.3393], ["C", "2i", 0.2963, 0.3517, 0.203], ["C", "2i", 0.368, 0.9728, 0.7797], ["H", "2i", -0.0311, 0.4444, 0.3001], ["H", "2i", 0.029, 0.6414, 0.234], ["H", "2i", 0.1062, 0.5206, 0.3842], ["H", "2i", 0.1578, 0.8301, 0.0456], ["H", "2i", 0.1626, 0.1447, 0.4253], ["H", "2i", 0.1853, 0.2142, 0.0866], ["H", "2i", 0.1965, 0.4354, 0.0167], ["H", "2i", 0.2355, 0.741, 0.5759], ["H", "2i", 0.1961, 0.0608, 0.2634], ["H", "2i", 0.2983, 0.0904, 0.7063], ["H", "2i", 0.3686, 0.0455, 0.865], ["H", "2i", 0.399, 0.4219, 0.1818], ["H", "2i", 0.4033, 0.4697, 0.7356], ["H", "2i", 0.4314, 0.208, 0.0086], ["H", "2i", 0.4232, 0.2148, 0.3742], ["P", "2i", 0.1965, 0.855, 0.8285], ["P", "2i", 0.4159, 0.7975, 0.3938], ["O", "2i", 0.0247, 0.9739, 0.1592], ["O", "2i", 0.2427, 0.7385, 0.9642], ["O", "2i", 0.2623, 0.6984, 0.7235], ["O", "2i", 0.2318, 0.7592, 0.4766], ["O", "2i", 0.418, 0.2448, 0.5296], ["O", "2i", 0.5017, 0.3185, 0.7404], ["N", "2i", 0.4105, 0.1641, 0.2869]], "relaxed_in": "r²SCAN+rVV10", "starting_structure": "a measured one from the Crystallography Open Database"}, "ground_state": {"method": "r²SCAN+rVV10", "program": "dft", "energy_above_hull_meV_per_atom": 87, "magnetic_order": "none"}, "notes_on_the_results": {"notes": ["Every transition is moved up by 1.27 eV, which makes the least direct gap 8.04 eV, as in HSE06. The band gap in HSE06 is 7.97 eV, and without phonons nothing is absorbed between the two.", "The transition across r²SCAN+rVV10's least direct gap, at Γ, is forbidden or nearly so: its Kane energy 2|p|²/m is under 0.01 eV. The first transition at that point whose mean Kane energy is 1 eV or more lies 0.93 eV higher.", "Some polarisation reaches 1 per μm at 8.27 eV, and at 8.53 eV all of them do, a spread of 0.26 eV. The first polarisation lies at 45° from a and the last at 29° from c, 87° apart.", "Up to 15 eV, the mean ε₂, smoothed by 0.1 eV, has a peak of 3.9 at 14.4 eV.", "The remaining notes are on the crystal's structure and ground state.", "Its volume ends 6% smaller than in the measured structure from which it began. The calculation leaves out thermal and zero-point expansion."]}, "run_times": {"this_property": ["HSE06 single point with band energies (58 atoms, 18 k-points, bands at 6 k-points): 30 s on 16 vCPUs (AMD EPYC).", "r²SCAN+rVV10 single point with independent-particle optics (58 atoms, 48 k-points, 228 bands, k·p interpolation between the k-points): 54 s on 16 vCPUs (AMD EPYC).", "r²SCAN+rVV10 single point with independent-particle optics (58 atoms, 48 k-points, 1 k-point for the optics, 101 empty bands): 39 s on 16 vCPUs (Intel Xeon).", "Together these used 33 vCPU-minutes."]}}